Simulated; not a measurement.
{"material": "amorphous SiO₂/largely crystalline HfO₂ with an oxide layer of 75% Sn and 25% Mo", "family": "dipole layers between amorphous silica and largely crystalline hafnia", "design": {"dopant": "Sn", "codopant": "Mo", "share": 25}, "added_cations_1e14_per_cm2": {"Mo": 1.81, "Sn": 5.44}, "method": "Learned potentials made this structure. NEP89 quenched the two films, and PET-MAD relaxed them, and then, with every mass set to 25 u, melted the middle of the stack at 5000 K, held it at 3200 K for 4.5 ps, cooled it to 1400 K in 9 ps and then to 100 K, and relaxed it. r²SCAN at 500 eV (PAW, Γ point, dipole correction) then relaxed it for up to 12 steps, towards 0.12 eV/Å. Atoms tagged 0 stayed where the potentials put them, and those tagged 2 moved as one body. The undoped stacks' and crystalline oxides' values were calculated beforehand in the DFT code, with the same PAW files. A threshold shift is the vacuum step of a blank, which is the same stack with a layer of HfO₂, less this stack's.", "check_against_measurements": "This method missed its check: for six elements, differences between mean shifts were 0.32 V off, where 0.25 was allowed and predicting no change gives 0.44. That supports a large change's direction, and not its size. The other quantities are unchecked. No measured shift was compared for Mo. No measured shift was compared for Sn.", "limits": "There is no silicon channel, gate metal or fixed charge, and the layer was put at the interface by hand. The potentials have no explicit long-range electrostatics. PET-MAD's energies favour large dipoles more than r²SCAN's do, so it probably exaggerates differences between layers. The slab's free faces can set its gap. The melt's height is fixed by an assumed volume for each oxide, which the added thickness mostly repeats.", "note": "This is one small glass. Its step scatters from glass to glass by 0.6 to 1.2 V, depending on the layer, so only the mean of many is a prediction. A state's shares are as the DFT code divides it among the atoms, and another division would give other shares.", "zero_of_the_shifts": "The blank only adds HfO₂ to HfO₂, which should shift nothing, yet its vacuum step lies 0.26 ± 0.05 V from that of the stack with no layer, for an unknown cause. So the zero of these shifts is unsure by about that much, and those from the blank were mostly more negative than the measured ones. This layer's mean shift is negative from the blank and positive from the stack with no layer, so the calculation doesn't show which way it moves a threshold.", "threshold_shift_of_all_cells_V": {"mean": -0.128, "standard_error": 0.074, "cells": 120, "mean_from_the_stack_with_no_layer": 0.146}, "r2SCAN": {"vacuum_step_hafnia_less_silica_eV": -2.103, "slab_gap_eV": 3.007, "highest_filled_state_shares": {"O": 0.96, "Si": 0.02, "Hf": 0.0, "Mo": 0.0, "Sn": 0.01}, "lowest_empty_state_shares": {"O": 0.54, "Si": 0.01, "Hf": 0.04, "Mo": 0.13, "Sn": 0.27}, "threshold_shift_V": 0.1, "largest_force_left_eV_per_angstrom": 0.071, "dopants": {"Mo": {"effective_coordination_number": 3.99, "oxygen_bond_angstrom": 1.78, "share_of_its_oxygens_on_Si": 0.0, "share_of_its_oxygens_on_Hf": 0.44}, "Sn": {"effective_coordination_number": 5.03, "oxygen_bond_angstrom": 2.026, "share_of_its_oxygens_on_Si": 0.35, "share_of_its_oxygens_on_Hf": 0.35}}, "Si_O_Si_bridges": 44, "oxygens_on_one_Si": 8, "O_O_bonds": 0}, "structure_from_the_learned_potentials": {"cell_angstrom": [10.5, 10.5, 30.0], "elements": "O O Si O Si Si Si O O O O Si O O O O O O O Si O Si O Si O Si Si O O Si O Si O O O O O Si O O Si O Si Si O O Si O O O O Si Si O O O Si O Si O O O O O O O O Si O Si Si O Hf O O Hf O Hf O O Hf O Hf O O O O O Hf Hf O O Hf O O O O Hf O O Hf O O O O O O O Hf Hf O O O O Hf O Hf O Hf Hf O O Hf Hf Hf O O Hf O O Hf O Hf O O O O Hf O Hf O O O O O O Mo Sn Mo O Sn O O O O O O O O Sn O O Sn Sn O Sn O O O O", "tags": "01110001101101101001010101101101101111000100010111111011000110001001110122111111122221211221121121211211112212212122222112221121222221112211212111111111111111111111111111", "positions_angstrom": [[1.367, 3.552, 9.031], [1.841, 5.399, 10.874], [6.843, 4.956, 9.57], [4.724, 6.712, 12.407], [2.68, 0.043, 7.236], [1.785, 3.06, 7.535], [7.221, 2.867, 5.92], [3.275, 0.744, 11.452], [8.952, 8.686, 10.738], [1.906, 1.447, 7.468], [7.426, 0.296, 11.408], [3.799, 9.788, 11.981], [5.672, 4.278, 8.623], [0.615, 9.82, 14.687], [6.526, 8.344, 11.249], [3.459, 10.0, 8.582], [3.326, 2.976, 13.011], [0.466, 3.497, 6.61], [2.461, 7.602, 8.561], [1.692, 2.846, 13.171], [6.526, 1.433, 5.518], [1.606, 10.476, 15.842], [8.234, 2.994, 7.272], [7.532, 9.408, 10.572], [9.153, 5.465, 6.542], [6.142, 6.821, 11.7], [8.397, 2.306, 14.02], [6.089, 9.77, 6.752], [6.958, 1.608, 13.702], [6.307, 0.93, 12.385], [8.081, 5.749, 8.86], [0.028, 8.951, 10.856], [1.094, 3.075, 11.657], [5.876, 3.805, 6.132], [9.46, 1.173, 13.62], [0.768, 7.652, 11.432], [5.915, 6.016, 10.325], [1.933, 3.837, 10.488], [10.291, 7.312, 7.855], [7.688, 7.738, 7.33], [4.943, 3.433, 7.443], [8.85, 8.386, 17.03], [8.811, 6.591, 7.663], [9.366, 3.856, 6.39], [3.839, 0.305, 6.088], [3.859, 8.759, 10.706], [5.399, 0.698, 6.485], [3.445, 3.231, 10.446], [9.92, 5.477, 12.025], [7.397, 6.099, 12.486], [1.531, 9.551, 17.196], [0.904, 6.151, 11.971], [8.393, 4.866, 12.093], [5.242, 8.067, 8.542], [7.724, 4.179, 10.744], [1.785, 6.2, 13.404], [3.756, 8.474, 9.114], [8.5, 3.417, 5.0], [6.584, 8.789, 7.92], [5.503, 2.126, 11.641], [2.942, 4.129, 16.039], [1.533, 9.385, 6.939], [3.312, 3.668, 7.233], [7.314, 9.8, 8.969], [2.949, 8.999, 13.088], [0.505, 9.265, 9.332], [5.182, 1.82, 7.675], [0.291, 0.28, 13.406], [8.483, 3.696, 13.22], [3.901, 2.248, 11.645], [1.046, 8.33, 8.118], [0.243, 10.12, 11.942], [8.361, 9.636, 23.466], [4.863, 0.572, 24.993], [5.018, 5.492, 17.485], [1.399, 0.201, 19.691], [1.309, 9.322, 21.352], [4.913, 5.396, 19.622], [6.618, 9.395, 19.43], [4.788, 9.341, 21.25], [10.219, 2.867, 20.852], [10.109, 5.504, 23.184], [1.357, 4.385, 23.47], [3.111, 0.248, 23.181], [3.11, 5.495, 23.175], [10.08, 9.692, 19.452], [10.111, 0.253, 23.173], [0.346, 1.928, 19.052], [1.407, 5.336, 19.342], [6.611, 6.971, 24.566], [1.359, 0.57, 24.994], [3.139, 1.26, 19.274], [4.764, 10.475, 19.508], [1.356, 3.012, 24.944], [1.402, 4.088, 21.275], [1.285, 6.79, 20.783], [4.856, 3.014, 24.948], [8.25, 5.463, 19.723], [3.109, 2.97, 22.988], [8.342, 9.388, 21.307], [6.596, 2.724, 20.819], [8.358, 5.824, 25.0], [6.588, 0.126, 16.013], [1.517, 1.295, 13.481], [1.11, 6.757, 17.799], [1.395, 1.524, 21.22], [10.11, 8.227, 22.987], [6.61, 8.225, 22.983], [6.582, 7.974, 20.907], [10.111, 6.974, 24.572], [4.86, 5.822, 24.989], [4.783, 6.788, 21.155], [10.111, 2.977, 22.986], [8.33, 4.074, 21.341], [3.111, 6.969, 24.562], [3.11, 8.221, 22.979], [10.112, 1.72, 24.568], [6.612, 0.252, 23.176], [6.611, 1.718, 24.571], [3.144, 2.699, 20.829], [8.398, 1.616, 20.722], [8.362, 0.57, 24.994], [1.36, 9.635, 23.465], [3.111, 1.718, 24.572], [10.036, 8.106, 20.864], [4.872, 4.067, 21.286], [8.36, 8.266, 24.939], [3.049, 7.88, 20.931], [4.86, 8.263, 24.937], [8.362, 3.012, 24.941], [4.86, 4.38, 23.469], [6.611, 5.5, 23.178], [8.361, 4.387, 23.471], [6.617, 4.079, 19.354], [6.566, 6.621, 19.413], [8.334, 6.843, 21.257], [1.362, 8.264, 24.938], [4.862, 9.634, 23.465], [4.945, 1.522, 20.976], [8.252, 0.071, 19.486], [1.362, 5.823, 24.995], [0.53, 4.341, 17.11], [6.605, 2.973, 22.99], [3.102, 4.166, 19.36], [4.994, 5.36, 14.637], [6.344, 1.336, 18.834], [4.666, 4.503, 16.076], [1.336, 5.3, 15.399], [9.605, 6.886, 17.206], [2.904, 9.23, 19.446], [10.274, 2.516, 17.176], [4.456, 9.239, 17.571], [5.117, 8.088, 14.874], [5.214, 10.265, 12.765], [8.737, 1.323, 17.831], [10.071, 4.396, 19.514], [8.51, 2.604, 15.658], [5.62, 2.968, 16.239], [1.032, 1.425, 16.233], [3.604, 7.281, 13.878], [8.384, 5.625, 17.52], [0.914, 3.751, 14.236], [2.779, 8.008, 17.563], [4.89, 9.794, 15.684], [9.633, 6.983, 19.203], [7.023, 1.774, 16.919], [3.159, 0.151, 15.396], [10.241, 6.499, 15.526], [2.745, 6.897, 15.742], [3.293, 6.709, 19.088]]}, "structure_after_r2SCAN": {"cell_angstrom": [10.5, 10.5, 30.0], "elements": "O O Si O Si Si Si O O O O Si O O O O O O O Si O Si O Si O Si Si O O Si O Si O O O O O Si O O Si O Si Si O O Si O O O O Si Si O O O Si O Si O O O O O O O O Si O Si Si O Hf O O Hf O Hf O O Hf O Hf O O O O O Hf Hf O O Hf O O O O Hf O O Hf O O O O O O O Hf Hf O O O O Hf O Hf O Hf Hf O O Hf Hf Hf O O Hf O O Hf O Hf O O O O Hf O Hf O O O O O O Mo Sn Mo O Sn O O O O O O O O Sn O O Sn Sn O Sn O O O O", "tags": "01110001101101101001010101101101101111000100010111111011000110001001110122111111122221211221121121211211112212212122222112221121222221112211212111111111111111111111111111", "positions_angstrom": [[1.367, 3.552, 9.031], [1.756, 5.346, 10.881], [6.831, 4.961, 9.557], [4.652, 6.722, 12.363], [2.68, 0.043, 7.236], [1.785, 3.06, 7.535], [7.221, 2.867, 5.92], [3.19, 0.669, 11.506], [8.895, 8.635, 10.685], [1.906, 1.447, 7.468], [7.355, 0.248, 11.439], [3.713, 9.702, 12.013], [5.672, 4.278, 8.623], [0.36, 9.721, 14.641], [6.476, 8.329, 11.238], [3.459, 10.0, 8.582], [3.201, 2.881, 13.068], [0.466, 3.497, 6.61], [2.461, 7.602, 8.561], [1.559, 2.75, 13.163], [6.526, 1.433, 5.518], [1.237, 10.389, 15.873], [8.234, 2.994, 7.272], [7.487, 9.386, 10.564], [9.153, 5.465, 6.542], [6.075, 6.811, 11.678], [8.237, 2.263, 14.032], [6.089, 9.77, 6.752], [6.835, 1.499, 13.747], [6.21, 0.827, 12.419], [8.081, 5.749, 8.86], [-0.037, 8.917, 10.823], [1.032, 2.988, 11.63], [5.876, 3.805, 6.132], [9.341, 1.19, 13.594], [0.67, 7.597, 11.396], [5.896, 6.026, 10.292], [1.891, 3.787, 10.503], [10.291, 7.312, 7.855], [7.688, 7.738, 7.33], [4.943, 3.433, 7.443], [8.292, 8.015, 16.872], [8.811, 6.591, 7.663], [9.366, 3.856, 6.39], [3.839, 0.305, 6.088], [3.796, 8.721, 10.712], [5.399, 0.698, 6.485], [3.402, 3.187, 10.513], [9.809, 5.402, 12.012], [7.301, 6.076, 12.499], [1.08, 9.429, 17.202], [0.773, 6.093, 11.931], [8.276, 4.827, 12.112], [5.242, 8.067, 8.542], [7.657, 4.155, 10.744], [1.601, 6.106, 13.38], [3.756, 8.474, 9.114], [8.5, 3.417, 5.0], [6.584, 8.789, 7.92], [5.412, 2.042, 11.705], [2.566, 3.889, 16.05], [1.533, 9.385, 6.939], [3.312, 3.668, 7.233], [7.314, 9.8, 8.969], [2.874, 8.903, 13.134], [0.505, 9.265, 9.332], [5.182, 1.82, 7.675], [0.128, 0.231, 13.382], [8.296, 3.673, 13.265], [3.813, 2.172, 11.701], [1.046, 8.33, 8.118], [0.12, 10.086, 11.916], [7.778, 9.242, 23.335], [4.28, 0.177, 24.862], [4.594, 5.234, 17.361], [0.844, -0.183, 19.56], [0.74, 8.936, 21.224], [4.347, 5.036, 19.499], [6.072, 9.046, 19.319], [4.224, 8.958, 21.128], [9.653, 2.476, 20.738], [9.525, 5.11, 23.054], [0.773, 3.991, 23.339], [2.528, -0.146, 23.051], [2.526, 5.101, 23.044], [9.517, 9.312, 19.316], [9.528, -0.141, 23.043], [-0.128, 1.588, 18.956], [0.836, 4.965, 19.14], [6.027, 6.577, 24.436], [0.775, 0.176, 24.864], [2.583, 0.89, 19.184], [4.225, 10.128, 19.41], [0.773, 2.618, 24.814], [0.811, 3.72, 21.12], [0.71, 6.418, 20.622], [4.272, 2.619, 24.817], [7.689, 5.083, 19.573], [2.525, 2.575, 22.857], [7.777, 9.012, 21.173], [6.029, 2.354, 20.685], [7.774, 5.43, 24.87], [6.15, -0.068, 15.953], [1.387, 1.204, 13.494], [0.574, 6.559, 17.662], [0.818, 1.136, 21.121], [9.526, 7.833, 22.857], [6.026, 7.831, 22.853], [6.028, 7.606, 20.779], [9.527, 6.58, 24.442], [4.277, 5.428, 24.859], [4.212, 6.403, 21.032], [9.528, 2.583, 22.856], [7.751, 3.71, 21.204], [2.528, 6.574, 24.432], [2.527, 7.827, 22.848], [9.528, 1.326, 24.437], [6.028, -0.142, 23.046], [6.028, 1.324, 24.441], [2.559, 2.327, 20.701], [7.841, 1.239, 20.61], [7.778, 0.176, 24.863], [0.777, 9.241, 23.335], [2.527, 1.324, 24.442], [9.48, 7.719, 20.727], [4.305, 3.693, 21.148], [7.776, 7.871, 24.809], [2.473, 7.479, 20.819], [4.276, 7.869, 24.806], [7.779, 2.618, 24.811], [4.276, 3.986, 23.338], [6.028, 5.106, 23.047], [7.777, 3.993, 23.341], [6.054, 3.704, 19.201], [6.011, 6.252, 19.306], [7.791, 6.469, 21.108], [0.779, 7.87, 24.808], [4.278, 9.24, 23.335], [4.384, 1.16, 20.872], [7.703, -0.288, 19.358], [0.779, 5.429, 24.865], [0.174, 4.145, 17.108], [6.022, 2.579, 22.86], [2.536, 3.808, 19.234], [4.453, 5.214, 14.49], [5.815, 1.008, 18.726], [4.267, 4.287, 15.937], [1.007, 5.172, 15.389], [9.071, 6.535, 17.062], [2.357, 8.849, 19.353], [9.797, 2.335, 17.168], [3.958, 8.96, 17.524], [4.824, 7.848, 14.957], [5.128, 10.156, 12.797], [8.246, 1.066, 17.778], [9.471, 3.948, 19.319], [8.234, 2.496, 15.69], [5.294, 2.797, 16.03], [0.6, 1.324, 16.189], [3.414, 7.07, 13.816], [7.865, 5.244, 17.354], [0.711, 3.661, 14.169], [2.256, 7.771, 17.494], [4.465, 9.57, 15.666], [9.103, 6.574, 19.052], [6.579, 1.571, 16.854], [2.815, 0.096, 15.534], [9.787, 6.181, 15.398], [2.378, 6.728, 15.721], [2.733, 6.338, 18.938]]}, "run_times": ["melt and quench of 2 cells with the learned potential PET-MAD, 64 runs (170 atoms): 3,435 to 5,877 s each on 4 vCPUs (AMD EPYC, Intel Xeon).", "r²SCAN relaxation, 128 runs (170 atoms): 149 to 1,060 s each on 16 vCPUs (AMD EPYC, Intel Xeon).", "HSE06 single point, 3 runs (170 atoms): 478 to 799 s each on 16 vCPUs (AMD EPYC, Intel Xeon)."]}